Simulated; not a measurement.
{"formula": "BaAgSeI", "space_group": "R-3m", "property": "orbital make-up of the electronic states", "method": {"name": "r²SCAN+rVV10, with Löwdin's projections of the states", "program": "our DFT code", "known_error": "In our tests on 61 crystals, our DFT code and VASP agreed within 0.05 eV on a centre and 1 point on a share nine times in ten, but another choice of orbitals often changes a share by 10 to 60% of itself, and typically moves a centre by 0.1 eV, or by 0.3 for an early metal's d and 0.7 for a metal's p."}, "notes": ["Our DFT code projects the states on free atoms' orbitals, made orthogonal by Löwdin's method, and our own script averages over energy, so counts and shares are approximate.", "A shell's centre is the mean energy of the middle 80% of its filled states, over all its element's atoms, and its marks are the means around their 10% and 90% points. Its count includes its share of the bonds, so a formally empty shell has one too.", "Energies are from the valence-band top, and states are counted down to −12 eV, or −17 for Ba 5p, Se 4p and I 5p. A shell may have gaps between its marks, so its centre is a mean and needn't be a level. Weight in a distant band can pull a mark far out, and the centre too.", "The shares of the highest filled and the lowest empty state are means over any states that are degenerate with them. Those within 0.3 eV can differ, since a flatter band nearby can outweigh that state.", "The empty d shell of Ba is projected on for the shares, and not for the counts.", "The d shell of Ba is wide enough to take in part of the neighbours' states, so its weight in the filled states can be too high.", "These states are calculated without spin–orbit coupling, which would split Ba 5p, I 5p and Se 4p.", "The remaining notes are on the crystal's structure and ground state.", "r²SCAN+rVV10 puts Cu's and Ag's filled d levels too high, so such a compound's gap is typically 0.6 to 1.1 eV too narrow, and can close."], "caution": "Some of these results are doubtful; see the notes after them.", "values": {"filled_shells": {"Ag 4d": {"electrons_per_atom": 9.9, "centre_eV": -3.18, "lower_mark_eV": -4.0, "upper_mark_eV": -1.6}, "Ba 5p": {"electrons_per_atom": 6.0, "centre_eV": -12.47, "lower_mark_eV": -13.2, "upper_mark_eV": -11.4}, "Se 4p": {"electrons_per_atom": 5.2, "centre_eV": -2.08, "lower_mark_eV": null, "upper_mark_eV": -0.4}, "I 5p": {"electrons_per_atom": 5.7, "centre_eV": -1.54, "lower_mark_eV": -2.2, "upper_mark_eV": -1.0}}, "shares_within_0.3_eV_of_the_valence_band_top_percent": {"Se 4p": 59, "Ag 4d": 23, "I 5p": 9, "Ba 5d": 6, "the rest": 3}, "shares_within_0.3_eV_of_the_conduction_band_bottom_percent": {"Se 4p": 12, "I 5p": 7, "Ba 5d": 3, "the rest": 78}, "shares_of_the_highest_filled_state_percent": {"Se 4p": 57, "Ag 4d": 22, "I 5p": 14, "Ba 5d": 3, "the rest": 4}, "shares_of_the_lowest_empty_state_percent": {"Se 4p": 9, "I 5p": 5, "the rest": 86}}, "structure": {"cell": {"a": 4.643, "c": 44.201}, "sites": [["Ag", "6c", 0, 0, 0.1882], ["Ba", "6c", 0, 0, 0.418], ["Se", "6c", 0, 0, 0.1266], ["I", "6c", 0, 0, 0.2954]], "relaxed_in": "r²SCAN+rVV10", "starting_structure": "a calculated one from the Alexandria database"}, "ground_state": {"method": "r²SCAN+rVV10", "program": "our DFT code", "energy_above_hull_meV_per_atom": 81, "magnetic_order": "none"}, "notes_on_the_results": {"notes": ["Part of Se 4p lies far down, among the s bands, which pull its lower mark down to −4.0 eV, so that isn't given as a value.", "The highest energy at which Ba 5p holds most of the states is −12.35 eV, and the next band begins 0.10 eV above that.", "The rest of the states lies in shells that aren't named, such as most elements' outer s, or in no orbital, as between the atoms. At the conduction-band bottom it is so large that the named shells are a poor description. Most metals' empty p shells aren't projected on, so their neighbours' counts and shares take in part of that weight."]}, "run_times": {"this_property": ["Our DFT code, r²SCAN+rVV10 single point with density of states, 2 runs (8 atoms, 6×6×6 k-mesh, 14×14×14 k-mesh for the density of states): 61 to 73 s each on 16 vCPUs (Intel Xeon).", "Of these, the runs added for the analysis of the shells (methods run: r²SCAN+rVV10) used 16 vCPU-minutes.", "Of these, the runs added for the analysis of the band edges (methods run: r²SCAN+rVV10) used 19 vCPU-minutes.", "A calculation may also rest on runs that weren't added for it."]}}